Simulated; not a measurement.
{"formula": "NaLiSr2H6", "space_group": "Fm-3m", "property": "relaxed structure and formation energy", "method": {"name": "r²SCAN", "program": "dft", "known_error": "On compounds other than oxides and halides in our tests, it missed measured formation enthalpies by 0.06 eV per atom and volumes by 1.6% on average. Its competing phases and elements may have used any of our builds. Put on one zero, their energies agreed within 0.13 meV per atom in nine of ten, but about one magnetic run in fifty ended in another state."}, "notes": ["A learned potential took the relaxation's first steps, and DFT finished it. No distortion of lower symmetry was looked for, except any that an order of spins or orbitals brings, so the crystal may be unstable against one.", "The hull is built from a list of measured and predicted phases of these elements, in the same method. Most of those were relaxed by a learned potential and then loosely by DFT, which in a few left the potential's cell as it was.", "The formation energy leaves out zero-point energy, which matters with so much hydrogen.", "The formation energy is relative to bcc Na, bcc Li, fcc Sr (ferromagnetic in r²SCAN, unlike the real metal; the moments lower that metal by about 8 meV per Sr atom) and H₂ molecules.", "Our list of phases has no other structure of this formula, so none was compared.", "The gap in r²SCAN is typically 20 to 30% too narrow, by our tests."], "values": {"formation_energy_eV_per_atom": -0.485, "energy_above_hull_meV_per_atom": 75, "cohesive_energy_eV_per_atom": 2.51, "band_gap_eV": 2.33, "gap_is_direct": true, "least_direct_gap_eV": 2.33, "density_g_per_cm3": 2.87, "volume_Å3_per_atom": 12.23, "magnetic_order": "none", "dimensions_of_bonding": 3, "is_polar": false, "nearest_neighbours_Å": {"Li–H": 1.87, "Na–H": 2.07, "Sr–H": 2.79}, "neighbours": {"Na": "6 H at 2.07 Å [NaH₆ octahedron]", "Li": "6 H at 1.87 Å [LiH₆ octahedron]", "Sr": "12 H at 2.79 Å [SrH₁₂ cuboctahedron]", "H": "1 Li at 1.87 Å, 1 Na at 2.07 Å and 4 Sr at 2.79 Å"}, "shortest_distances_of_other_pairs_Å": {"Na–Sr": 3.41, "Li–Sr": 3.41, "Na–Li": 3.94, "Sr–Sr": 3.94}, "lowest_mixture_of_other_formulas": [{"formula": "LiSrH3", "space_group": "Pm-3m", "share_of_atoms": 0.5, "formation_energy_eV_per_atom": -0.607}, {"formula": "SrH2", "space_group": "Pnma", "share_of_atoms": 0.3, "formation_energy_eV_per_atom": -0.661, "structure_is_from": "the Materials Project"}, {"formula": "NaH", "space_group": "Fm-3m", "share_of_atoms": 0.2, "formation_energy_eV_per_atom": -0.288, "structure_is_from": "the Materials Project"}], "energy_above_that_mixture_meV_per_atom": 75}, "structure": {"cell": {"a": 7.88}, "sites": [["Na", "4a", 0, 0, 0], ["Li", "4b", 0.5, 0.5, 0.5], ["Sr", "8c", 0.25, 0.25, 0.25], ["H", "24e", 0.2624, 0, 0]], "relaxed_in": "r²SCAN", "before_relaxation": {"source": "a calculated one from the Open Quantum Materials Database", "space_group": "Fm-3m", "cell": {"a": 7.781}, "sites": [["Na", "4a", 0, 0, 0], ["Li", "4b", 0.5, 0.5, 0.5], ["Sr", "8c", 0.25, 0.25, 0.25], ["H", "24e", 0.2634, 0, 0]]}}, "notes_on_the_results": {"notes": ["Through its 6 H, Na shares faces with 8 Sr, and corners with 6 Li. Through its 6 H, Li shares faces with 8 Sr, and corners with 6 Na. Through its 12 H, Sr shares faces with 4 Na, 4 Li and 6 Sr, and corners with 12 Sr.", "No moments survive from a start with parallel spins.", "The band gap is direct, at X."]}, "run_times": {"relaxation_and_ground_state": ["The learned potential PET-MAD, first guess at the structure, which DFT may not use (10 atoms): 13 s on 4 vCPUs (Intel Xeon).", "r²SCAN single point, 2 runs (10 atoms): 6 s (4×4×4 k-mesh, spin-polarised) and 9 s (7×7×7 k-mesh) on 4 vCPUs (Intel Xeon).", "r²SCAN relaxation (10 atoms, 4×4×4 k-mesh, 5 steps): 7 s on 4 vCPUs (Intel Xeon).", "r²SCAN single point with band energies, 2 runs (10 atoms, 4×4×4 k-mesh): 5 s (bands at 33 k-points) and 5 s (bands at 4 k-points) on 4 vCPUs (Intel Xeon).", "Together these used 3.0 vCPU-minutes."]}}